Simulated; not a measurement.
{"series": "HCl* → Cl* + H* on RhAl(110)", "what_changes": "the layer that covers the face", "about": "These values are gathered from the members' own records, and the series may have further members that aren't given here. A pair of members is compared in the methods that have both. The methods disagree on it if two put it in opposite orders, each by more than any stated margin, and it's otherwise too close to tell if one is within that margin. Signs are counted likewise. A percentage is null where the mean size is within the margin. Agreement between methods doesn't show that they're right.", "quantities": [{"quantity": "the top above the free molecule, in eV", "methods_and_checks": ["Plane-wave PAW DFT. rev-vdW-DF2 made the structures and vibrations, from starts that learned potentials proposed, and r²SCAN+rVV10, optB88-vdW and RPBE are single points on those structures. optB88-vdW is close kin to rev-vdW-DF2, so their agreement shows little. RPBE has no dispersion, so it binds large fragments too weakly, to the slab and to each other. A star marks what is adsorbed. Energies are electronic, with no zero-point energy unless they say so. PET-MAD ran with D3 dispersion. A covered cell keeps its whole layer, and no barrier to getting through that is counted. Against 15 barriers of small molecules on Ru, Rh, Ir and NiAl, derived from measurements (three are those of functionals that match molecular beams, one of them RPBE), the mean absolute error was 0.41 eV (46% of the mean size) in rev-vdW-DF2, 0.50 (55%) in r²SCAN+rVV10, 0.35 (39%) in optB88-vdW and 0.16 (18%) in RPBE. On average rev-vdW-DF2 put the 7 from the gas 0.56 eV (77%) too low, the 5 splittings on the surface 0.29 eV (31%) too low and the 3 recombinations 0.28 eV (22%) too high. In rev-vdW-DF2, 29 differences between them of over 0.2 eV (0.87 on average) were 58% off, and 86% had the right sign. So rev-vdW-DF2 missed our pass mark (0.2 eV and 25%, with differences under 50% off and 85% right in sign). RPBE met it. Trends between faces are barely tested. No measured case had a halogen, a precursor or a large ligand, or was on Mo or a silicide. That check is of clean faces. Among spectators only two values were checked, water's binding among O on Ru and CO's barrier to burning among O on Rh (with 0.44 of a layer, against the measured 0.5), and the mean absolute error was 0.18 eV (20% of the mean size) in rev-vdW-DF2, 0.33 (37%) in r²SCAN+rVV10, 0.18 (21%) in optB88-vdW and 0.27 (30%) in RPBE. These are too few for a pass."], "members": [{"member": "none", "rev-vdW-DF2": -0.19, "r²SCAN+rVV10": -0.28, "optB88-vdW": -0.17, "RPBE": 0.25}, {"member": "Cl*, 7 in the cell, or 6.9 a nm²", "note": "Its own record lists doubts.", "rev-vdW-DF2": -0.05, "r²SCAN+rVV10": -0.13, "optB88-vdW": -0.08, "RPBE": 0.57}, {"member": "P*, 8 in the cell, or 7.9 a nm²", "note": "Its own record lists doubts. ", "rev-vdW-DF2": -0.37, "r²SCAN+rVV10": -0.38, "optB88-vdW": -0.41, "RPBE": 0.14}, {"member": "O*, 9 in the cell, or 8.9 a nm²", "note": "Its own record lists doubts.", "rev-vdW-DF2": -0.34, "r²SCAN+rVV10": -0.53, "optB88-vdW": -0.4, "RPBE": 0.16}], "agreement": {"margin": 0.05, "all methods but RPBE": {"on_each_member's_sign": {"agree": 3, "disagree": 0, "too_close_to_tell": 1}, "on_each_pair's_order": {"agree": 5, "disagree": 0, "too_close_to_tell": 1}}, "all methods": {"on_each_member's_sign": {"agree": 0, "disagree": 4}, "on_each_pair's_order": {"agree": 5, "disagree": 0, "too_close_to_tell": 1}}, "r²SCAN+rVV10 against rev-vdW-DF2": {"on_each_member's_sign": {"agree": 3, "disagree": 0, "too_close_to_tell": 1}, "on_each_pair's_order": {"agree": 5, "disagree": 0, "too_close_to_tell": 1}, "mean_difference": -0.0925, "mean_absolute_difference_as_percent_of_the_mean_size": 38.9, "mean_absolute_difference_in_changes_between_members_as_percent_of_their_mean_size": 49.5}, "optB88-vdW against rev-vdW-DF2": {"on_each_member's_sign": {"agree": 3, "disagree": 0, "too_close_to_tell": 1}, "on_each_pair's_order": {"agree": 5, "disagree": 0, "too_close_to_tell": 1}, "mean_difference": -0.0275, "mean_absolute_difference_as_percent_of_the_mean_size": 15.8, "mean_absolute_difference_in_changes_between_members_as_percent_of_their_mean_size": 22.5}, "RPBE against rev-vdW-DF2": {"on_each_member's_sign": {"agree": 0, "disagree": 3, "too_close_to_tell": 1}, "on_each_pair's_order": {"agree": 5, "disagree": 0, "too_close_to_tell": 1}, "mean_difference": 0.517, "mean_absolute_difference_as_percent_of_the_mean_size": 217.9, "mean_absolute_difference_in_changes_between_members_as_percent_of_their_mean_size": 49.5}}}]}